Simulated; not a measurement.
{"material": "amorphous Ge₂₇As₁₈Te₅₅", "family": "selector and phase-change alloys", "design": {"base": "Te", "second": "Ge", "second_percent": 27, "third": "As", "third_percent": 18, "fourth": null, "fourth_percent": 0}, "nominal_atomic_percent": {"As": 18.0, "Ge": 27.0, "Te": 55.0}, "method": "One cell of this glass, which learned potentials quenched from the melt and DFT then relaxed. One cell's values scatter about the glass's. The melts were cooled under a load, which was chosen to bring six trial glasses near their measured densities. So fast a quench leaves more disorder than a real glass has, and the composition may really crystallise or unmix. VASP then calculated the cells in r²SCAN+rVV10 at one k-point, without spin. A cell counts as relaxed if no force is over 0.15 eV/Å. A learned potential proposes how the ions follow a strain or a field, and directions in which it slides are pinned. That can leave one cell's modulus a fifth too high. The moduli are Voigt's averages, an upper bound. Neighbours are counted within 0.4 Å of the sum of their covalent radii but not across four-membered rings, and their means are over the atoms. The mean bond length averages each kind of bond's median. The formation energy is from the elements' crystals and molecules, whose runs had their own cutoff and k-meshes, with no correction. The electrons' responses are plain r²SCAN's. The spectrum is of independent electrons on a finer mesh, with the empty bands raised by HSE06's shift. Tauc's line is fitted where α is 100,000 to 400,000 per cm. The index is at 1550 nm, from that spectrum alone. The index leaves out the defects' absorption, below the Tauc gap or under 0.25 eV in r²SCAN. A nearly gapless cell's index can be a fifth from the others'.", "check_against_measurements": {"summary": "Against measurements on chalcogenide films and glasses, this method's mean error, and its root-mean-square error in a change, were: density 3% low and 4% (32 cases, and 1 with no value); Young's modulus 14% low and 20% (32 cases); index 7% high and 11% (18 cases); dielectric constant κ 4% high and 24% (8 cases, and 2 with no value); Tauc gap 22% low and 29% (27 cases). Over amorphous materials of all sorts, they were 1% high and 2% for 50 bond lengths, and 1% high and 13% for 53 coordination numbers. Between like materials the Tauc gap did no better than predicting no change. There were too few cases to judge dielectric constant κ. No formation energy or thermal conductivity was compared.", "properties": {"density": {"bar": "met", "least_change_taken_as_resolved": "10%"}, "Young's modulus": {"bar": "missed, with an error in a change of 20%, against a bar of 13% and 44% for predicting no change", "least_change_taken_as_resolved": "22%"}, "refractive index": {"bar": "missed, with an error in a change of 11%, against a bar of 3.5% and 22% for predicting no change", "least_change_taken_as_resolved": "13%"}, "mean bond length": {"bar": "missed, with an error in a change of 2.7% among films, against a bar of 2% and 22% for predicting no change", "least_change_taken_as_resolved": "4%"}, "mean coordination number": {"bar": "missed, with an error in a change of 13% (15% among films), against a bar of 10% and 69% for predicting no change", "least_change_taken_as_resolved": "17%"}}, "failed": {"Tauc gap, between like materials": "an error in a change of 29%, against a bar of 9% and 24% for predicting no change"}}, "atoms_in_the_cell": {"As": 18, "Ge": 27, "Te": 55}, "density_g_per_cm3": 5.212, "youngs_modulus_gpa": 22.637, "mean_coordination": 2.78, "mean_bond_length_angstrom": 2.651, "formation_energy_ev_per_atom": 0.081, "refractive_index": 4.421, "tauc_gap_ev": 0.535, "bulk_modulus_gpa": 16.036, "shear_modulus_gpa": 8.95, "hse06_gap_between_levels_at_gamma_ev": 0.69, "failures": ["It gave no response to a field. Its Born charges missed their sum rule by over 0.1 e an atom, as a stalled run's can, and it is left out."], "structure_from_the_learned_potential": {"cubic_cell_side_angstrom": 14.836, "positions_angstrom": {"As": [[5.426, 11.087, 12.223], [0.088, 2.249, 11.287], [12.503, 5.005, 2.424], [6.642, 3.791, 8.381], [10.289, 3.964, 5.83], [14.575, 9.699, 9.304], [3.444, 2.75, 10.582], [6.298, 12.354, 8.972], [7.584, 12.348, 6.825], [4.275, 4.37, 7.722], [13.576, 11.872, 3.438], [7.88, 0.12, 3.183], [10.629, 3.388, 1.976], [14.072, 4.37, 0.524], [6.671, 1.383, 9.045], [3.216, 2.188, 8.163], [5.817, 10.082, 9.907], [13.232, 2.184, 7.595]], "Ge": [[1.438, 0.515, 12.841], [6.299, 13.112, 2.615], [13.162, 0.256, 6.02], [5.704, 4.023, 10.634], [8.569, 4.559, 2.808], [2.957, 9.585, 6.737], [14.248, 8.356, 14.253], [5.977, 2.138, 0.354], [7.536, 10.144, 13.17], [9.738, 14.679, 10.754], [7.668, 5.396, 13.587], [2.04, 2.347, 5.443], [12.987, 1.358, 12.448], [4.601, 7.729, 0.08], [13.022, 13.721, 12.539], [1.159, 6.851, 13.077], [2.799, 1.724, 1.537], [11.176, 6.594, 0.984], [1.625, 9.479, 2.118], [13.435, 11.307, 1.043], [8.147, 7.22, 10.452], [6.172, 11.057, 5.301], [0.483, 7.315, 9.038], [11.538, 11.089, 6.452], [7.715, 13.687, 14.23], [14.614, 0.37, 2.709], [11.514, 7.814, 9.758]], "Te": [[10.144, 4.432, 14.419], [5.29, 13.297, 0.232], [3.594, 9.398, 13.027], [5.645, 6.656, 11.058], [9.069, 0.504, 8.268], [8.678, 0.882, 0.776], [12.292, 13.265, 7.682], [2.131, 6.156, 10.74], [7.327, 8.2, 0.011], [13.124, 9.337, 11.45], [5.497, 8.756, 6.275], [11.604, 10.215, 3.973], [6.463, 4.736, 1.217], [7.243, 2.914, 12.358], [13.23, 1.862, 0.19], [1.868, 14.21, 1.085], [14.627, 0.658, 9.278], [3.287, 3.031, 14.1], [9.306, 7.119, 3.043], [8.85, 6.912, 7.927], [0.032, 3.856, 6.458], [4.437, 12.814, 4.377], [9.204, 11.62, 14.554], [11.759, 9.306, 0.486], [10.005, 4.424, 8.428], [13.196, 5.799, 9.077], [2.347, 5.514, 0.314], [3.829, 12.787, 8.219], [0.522, 12.934, 11.866], [7.728, 3.867, 5.163], [11.492, 0.793, 4.095], [0.987, 10.846, 4.228], [0.956, 10.887, 14.798], [13.479, 5.686, 13.158], [4.957, 1.671, 2.936], [11.253, 12.561, 11.02], [3.833, 0.386, 11.596], [7.375, 13.996, 11.696], [0.171, 7.341, 1.929], [9.156, 10.323, 7.274], [11.012, 6.467, 5.17], [4.129, 9.011, 2.381], [3.127, 10.238, 9.426], [12.947, 9.059, 7.293], [4.093, 4.377, 5.166], [12.304, 13.492, 0.231], [10.146, 6.151, 11.652], [9.807, 13.223, 3.759], [1.826, 7.133, 6.84], [5.098, 0.608, 7.084], [0.718, 14.453, 5.264], [10.59, 2.085, 11.778], [7.706, 10.912, 3.128], [0.994, 2.95, 2.971], [8.752, 9.779, 10.866]]}}, "structure_relaxed_by_dft": {"cubic_cell_side_angstrom": 14.874, "positions_angstrom": {"As": [[5.368, 11.168, 12.157], [14.856, 2.422, 11.22], [12.32, 5.127, 2.367], [6.529, 3.851, 8.398], [10.342, 4.249, 5.787], [14.873, 9.611, 9.216], [3.319, 2.579, 10.505], [6.529, 12.31, 8.989], [7.804, 12.406, 6.845], [4.123, 4.022, 7.737], [13.505, 12.074, 3.599], [7.927, 0.121, 3.185], [10.555, 3.338, 1.93], [14.092, 4.579, 0.664], [6.896, 1.42, 9.083], [3.355, 1.748, 8.204], [5.942, 10.026, 9.95], [13.337, 2.153, 7.521]], "Ge": [[1.206, 0.609, 12.938], [6.397, 13.073, 2.632], [13.415, 0.285, 5.888], [5.432, 3.992, 10.604], [8.534, 4.465, 2.805], [3.205, 9.564, 6.624], [14.214, 8.309, 0.02], [6.008, 2.112, 0.136], [7.346, 10.146, 13.288], [9.738, 14.501, 10.693], [7.648, 5.339, 13.584], [1.742, 2.347, 5.13], [12.996, 1.338, 12.361], [4.2, 8.171, 0.088], [13.098, 13.721, 12.544], [1.024, 7.39, 12.944], [2.787, 1.819, 1.244], [10.982, 6.671, 0.826], [1.403, 9.591, 2.44], [13.374, 11.463, 1.192], [7.933, 6.886, 10.818], [6.471, 10.989, 5.368], [0.763, 7.247, 8.876], [11.689, 11.123, 6.601], [7.694, 13.749, 14.148], [14.381, 0.481, 1.99], [11.814, 7.742, 9.881]], "Te": [[10.123, 4.4, 14.373], [5.331, 13.25, 0.24], [3.347, 9.534, 12.881], [5.033, 6.527, 11.164], [9.282, 0.589, 8.26], [8.639, 0.885, 0.753], [12.673, 13.349, 7.63], [2.068, 5.96, 10.812], [6.824, 8.218, 0.103], [13.682, 9.128, 11.51], [5.748, 8.7, 6.336], [11.641, 10.318, 4.114], [6.465, 4.614, 1.197], [7.114, 2.956, 12.297], [13.149, 2.106, 0.093], [1.801, 14.328, 0.798], [14.775, 0.759, 9.276], [3.402, 3.404, 13.937], [9.098, 7.087, 2.942], [8.557, 6.903, 8.195], [0.116, 3.881, 6.486], [4.619, 12.685, 4.487], [9.091, 11.628, 14.638], [11.799, 9.462, 0.536], [10.144, 4.632, 8.416], [13.486, 5.758, 9.054], [2.633, 5.962, 0.195], [4.076, 12.937, 8.369], [0.603, 12.987, 11.939], [7.819, 3.862, 5.226], [11.648, 0.91, 4.067], [0.846, 11.037, 4.53], [0.885, 11.015, 0.258], [13.499, 5.97, 13.364], [4.89, 1.489, 2.699], [11.373, 12.466, 11.037], [3.835, 0.651, 12.201], [7.316, 13.752, 11.541], [14.783, 7.443, 2.533], [9.384, 10.488, 7.66], [10.743, 6.834, 5.186], [3.981, 9.327, 2.42], [3.269, 10.223, 9.322], [13.069, 9.0, 7.325], [4.192, 3.375, 5.125], [12.344, 13.659, 0.252], [10.286, 5.896, 11.517], [9.928, 13.336, 3.738], [2.17, 7.065, 6.717], [5.49, 0.42, 7.123], [1.092, 14.686, 5.198], [10.449, 1.725, 12.09], [7.915, 10.944, 3.106], [0.989, 3.072, 2.71], [8.761, 9.409, 11.236]]}}, "run_times": ["melt and quench on a learned NEP in LAMMPS, and an anneal on PET-MAD-S 1.6, 6 runs (100 atoms): 991 to 1,114 s each on 4 vCPUs (AMD EPYC).", "r²SCAN+rVV10 relaxation in VASP, 6 runs (100 atoms): 728 to 2,196 s each on 16 vCPUs (AMD EPYC, Intel Xeon).", "r²SCAN response to a field in VASP, 4 runs (100 atoms): 2,799 to 6,384 s each on 16 vCPUs (AMD EPYC, Intel Xeon).", "r²SCAN+rVV10 force constants in VASP, 3 runs (100 atoms): 540 to 1,611 s each on 16 vCPUs (AMD EPYC).", "r²SCAN+rVV10 elastic constants in VASP, 6 runs (100 atoms): 863 to 1,674 s each on 16 vCPUs (AMD EPYC, Intel Xeon).", "HSE06 levels in VASP, 4 runs (100 atoms): 232 to 307 s each on 16 vCPUs (AMD EPYC).", "r²SCAN optical spectrum in VASP, 4 runs (100 atoms): 390 to 1,076 s each on 16 vCPUs (AMD EPYC, Intel Xeon)."]}